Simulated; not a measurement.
{"formula": "CaAgF4", "space_group": "I4_1/a", "property": "altermagnetism and spin splitting", "method": {"name": "r²SCAN", "program": "dft", "known_error": "Its classing of a given order agreed with a second analysis for all 137 antiferromagnets in our tests, so it is as sure as the calculated order and structure."}, "notes": ["The remaining notes are on the crystal's structure and ground state.", "r²SCAN can choose the wrong magnetic order, or give one to a crystal that really has none."], "caution": "The crystal's structure or ground state is in some doubt; see the notes after the results.", "structure": {"origin_choice": 2, "cell": {"a": 5.746, "c": 9.853}, "sites": [["Ag", "4a", 0, 0.25, 0.125], ["Ca", "4b", 0, 0.25, 0.625], ["F", "16f", 0.1497, 0.073, 0.8292]], "relaxed_in": "r²SCAN", "starting_structure": "a calculated one from the Alexandria database"}, "values": {"is_altermagnet": false, "largest_spin_moment_within_a_sphere_μB": 0.56}, "ground_state": {"method": "r²SCAN", "program": "dft", "energy_above_hull_meV_per_atom": 86, "magnetic_order": "antiferromagnetic"}, "notes_on_the_results": {"notes": ["In the calculated order, spins are opposed in all of the Ag–Ag pairs at 3.78 Å. The real crystal's pattern can be another.", "It isn't an altermagnet, since an inversion takes one spin's atoms to the other's, which makes the two spins' bands the same at every k-point. None of the orders that were searched is one.", "The remaining notes are on the crystal's structure and ground state.", "The crystal lies 86 meV per atom above another structure of this formula, one built by analogy with a form of CaCuF₄, in space group I4/mcm.", "Without a U, the gap in r²SCAN of a compound with moments on an open d shell can be several times too narrow."]}}